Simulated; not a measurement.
{"formula": "CaCrO4", "space_group": "I4_1/amd", "property": "point defect", "of": {"defect": "Y on Ca's site"}, "method": {"name": "r²SCAN supercell at one k-point, searched from several starting structures in PBEsol, corrected for its size, and set against HSE06's band edges", "program": "VASP 6.6.1, with our DFT code for the band edges and the permittivity, and pydefect 0.10.1 for the correction"}, "notes": ["Charges from +1 to −1 were calculated, in a supercell of 48 atoms whose images lie 9.6 Å apart. There, at one mean-value k-point, away from Γ, VASP relaxed ten defect structures with PBEsol, and then, with r²SCAN, the best at each charge that the defect held. A relaxation stops, often at its first step in the second functional, once it is predicted to gain under 4 meV more in the first or 8 meV in the second, and that gain is counted. One that runs out of steps may have up to 50 meV left. The size correction (after Kumagai and Oba) uses a static permittivity of 7.0 to 9.9 by axis.", "The remaining notes are on the crystal's structure and ground state.", "In a chromate or an alkali metal's vanadate, the gap in r²SCAN can be too wide, as four were by 15 to 23% in our tests."], "caution": "Some of these results are doubtful; see the notes after them.", "values": {"host_band_gap_eV": 3.69, "stable_charges": [1, 0], "further_charges_may_be_stable": true, "transition_levels": [{"charges": "+1/0", "above_valence_band_eV": 2.57, "below_conduction_band_eV": 1.13, "kind": "electron localised at the defect"}], "formation_energy_with_fermi_level_at_valence_band_top_eV": {"+1": -2.83, "0": -0.26}, "formation_energy_with_fermi_level_in_mid_gap_eV": -0.98, "growth_for_these_energies": {"favours_the_defect": "most", "chemical_potentials_from_elements_at_0_K_eV": {"Y": -8.32, "Ca": -6.34}, "in_equilibrium_with": ["O₂ gas at 1000 K and 1 bar", "solid YCrO₃ from the Materials Project"]}, "unpaired_electrons": {"+1": 0, "0": 1}, "capture_of_a_carrier": {"charge_before": 0, "captures": "hole", "zero_phonon_line_eV": 2.57, "relaxation_energy_eV": 0.79, "mean_phonon_energy_meV": 81, "huang_rhys_factor": 9.7, "classical_barrier_to_nonradiative_capture_eV": 0.99, "emission_peak_if_radiative_eV": 1.77, "emission_width_at_300_K_eV": 0.62}}, "structure": {"origin_choice": 2, "cell": {"a": 7.23, "c": 6.254}, "sites": [["Ca", "4a", 0, 0.75, 0.125], ["Cr", "4b", 0, 0.25, 0.375], ["O", "16h", 0, 0.0702, 0.2154]], "relaxed_in": "r²SCAN", "starting_structure": "a measured one from the Crystallography Open Database"}, "ground_state": {"method": "r²SCAN", "program": "our DFT code", "energy_above_hull_meV_per_atom": 0, "magnetic_order": "none"}, "notes_on_the_results": {"notes": ["Its formation energy is below zero at every Fermi level, so either the crystal takes up this defect in bulk, or a competing phase that would limit it isn't listed.", "Aligned by the mean electrostatic potential, HSE06's valence-band top lies 0.67 eV below r²SCAN's, and its conduction-band bottom 0.45 eV above r²SCAN's, whose gap is 2.58 eV with the supercell's settings. Unless it is said below, a deep level stays put while those edges move, so its depth changes by that edge's shift.", "At the level (+1/0) the electron is localised on a single Cr (one with 4 O neighbours). Its energy is taken from the orbital that it fills, in the distorted cell with that orbital empty, since r²SCAN would spread it out, and moves with the conduction-band bottom from r²SCAN to HSE06. It isn't known whether the defect can turn negative, since no starting structure put a second electron into the first one's distortion.", "At a charge of +1, it has 8 O at 2.32 to 2.43 Å, where Ca had 8 O at 2.38 to 2.49 Å. At a charge of 0 the defect has the localised electron. 69% of its orbital is on one Cr, with 16% in all on two O nearby. The Cr's 4 bonds to O, of 1.64 Å, lengthen by between 0.02 and 0.06 Å.", "At a charge of 0 the defect can capture a hole from the valence-band top, which frees 2.57 eV. The atoms then move, by 1.3 amu^½ Å in mass-weighted distance, and give 0.79 eV to phonons, so the emission peaks at 1.77 eV. Of that relaxation, 0.32 eV is the correction for the cell's size, mostly for the ions' polarisation beyond it. The motion and its forces are only those within the cell. By the forces that set off that motion, the phonons' mean energy is 81 meV, and so the Huang–Rhys factor is 9.7. That makes the band 0.60 eV wide at half its height in the cold, and 0.62 eV at 300 K. The two states' parabolas cross 0.99 eV up, which is the classical barrier to capture without light. Any error in HSE06's gap passes into these energies. Stiff modes rule the phonons' mean energy, so the Huang–Rhys factor is a lower bound. The hole is taken from its band's edge, though by this method it first traps itself in this crystal, by 0.40 eV, which would lower the zero-phonon line by as much. In our tests in GaN, this method's emission peaks were 0.15 to 0.9 eV too low.", "At a charge of −1 the extra electrons spread widely from each of the search's usual starting structures that settled in PBEsol, whose conduction band lies too low. So four distorted starting structures were relaxed again at a k-point where that band lies 0.30 eV higher. None gave a settled structure with those electrons localised in the gap. A DX centre isn't ruled out.", "By this method an electron also traps itself in the perfect crystal, by 0.30 eV, so no more than the rest of its depth binds it to the defect.", "O₂ is taken as no richer than at 1000 K and 1 bar, and all else is at 0 K. With the Fermi level less than 2.83 eV above the valence-band top its energy is below zero, so it would form until it had pushed the Fermi level back.", "Only the nearest neighbours are listed, so longer bonds may be left out. Where Y has a partly filled d shell, its levels are less sure, since r²SCAN misplaces such a shell. In such a compound of Cr, HSE06's gap may be too wide as well as too narrow, and the levels' depths err with it. The edges' error also passes into the formation energies of charged states, and of those with a shallow or localised carrier."], "on_the_method": {"known_error": "Twenty donors' levels were 0.15 eV from measured ones on average, but the seven deeper than 0.1 eV were 0.4 off and the worst 1.4; formation energies were 0.5 eV off for Schottky and Frenkel pairs, nearly all in halides, and a like calculation of neutral oxygen vacancies was 0.8 eV off."}}, "run_times": {"this_property": ["Our DFT code, r²SCAN single point (12 atoms, 4×4×4 k-mesh): 8 s on 4 vCPUs (Intel Xeon Platinum 8488C).", "Our DFT code, HSE06 single point (12 atoms, 4×4×4 k-mesh): 18 s on 16 vCPUs (Intel Xeon).", "Our DFT code, r²SCAN single point with band energies (12 atoms, 5×5×5 k-mesh, bands at 4 k-points): 8 s on 4 vCPUs (Intel Xeon).", "Our DFT code, r²SCAN DFPT Γ-point phonons, permittivity and Born charges with their ground state (12 atoms, 5×5×5 k-mesh, further k-points of its own for the field's response): 21 s on 16 vCPUs (AMD EPYC).", "pydefect, finite-size charge corrections, 13 runs: 1 to 2 s each on 4 vCPUs, summing to 25 s.", "Its runs, timed or not, include those on the perfect crystal, and any on an element, but not those behind its hull of competing phases."]}}